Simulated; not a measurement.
{"title": "On fluorinated α-Al₂O₃(0001), with 10.2 F per nm², one Al atom takes 1 THF", "sort": "ligand addition", "process": "A model of a step in thermal atomic layer etching. Materials and reagents are varied systematically, so this pair needn't be a known or workable etch.", "surface": "fluorinated α-Al₂O₃(0001), with 10.2 F per nm². The reacting atom is one of the top Al atoms, chosen for its bonds to F. As prepared it has 2 O and 2 F as neighbours, of which 1 F is terminal. But the starting surface here is a rebuilt form that a search found, 0.97 eV below the prepared one in r²SCAN+rVV10, in which the Al atom has moved 5.5 Å and has 3 F and 3 O as neighbours.", "notation": "Each energy is that of its equation's right side less the left, so it's negative where energy is released. What isn't in square brackets is a gas. THF is tetrahydrofuran.", "series": [{"series": "On fluorides and fluorinated surfaces, a metal atom takes 1 THF", "what_changes": "the surface", "here": "fluorinated α-Al₂O₃(0001), with 10.2 F per nm²"}, {"series": "On fluorinated α-Al₂O₃(0001), with 10.2 F per nm², one Al atom takes 1 of a neutral base", "what_changes": "the ligand", "here": "THF"}, {"series": "On fluorinated α-Al₂O₃(0001), with 10.2 F per nm², one Al atom takes one THF after another", "what_changes": "their number", "here": 1}], "method": {"slab": "The slab was cut from the bulk crystal, with 4 Al–O₃–Al layers, of which the lowest is held. Some of the top layer's O were each exchanged for two F, at places that were sought with the learned potential PET-MAD and ranked in r²SCAN+rVV10. Its back has the same ending, which is held too. For this record DFT relaxed all but the 42 held atoms of the slab's 154 (Al₅₆O₇₀F₂₈), in a periodic cell of 12.58 by 12.58 Å at 120° (1.37 nm²) that is 30 Å high.", "dft": "Plane-wave PAW DFT in our DFT code, with a cutoff of 570 eV (around which the plane waves fade out), the Γ point alone, Gaussian smearing of 0.02 eV and a dipole correction. Each gas is one molecule in a box, at the same cutoff. Structures were converged on r²SCAN+rVV10's own forces, to 0.03 eV/Å unless a doubt says otherwise, by our optimiser, in which a learned potential only chooses the next point. Each energy is then a single point with a search for lower electronic states, magnetic ones included. The values in HSE06-D3(BJ), rev-vdW-DF2, RPBE and ωB97M-V are such single points on r²SCAN+rVV10's structures, and not those methods' own minima or saddles. RPBE has no dispersion term, so can put a state that dispersion binds, as it does a large adsorbed molecule, far too high.", "search": "Each changed surface was searched with the potential PET-MAD-S 1.6, learned from r²SCAN without spin, with D3(BJ) added, in 432 to 672 relaxations from random starts, short hot dynamics, ligands placed anew and hops of anions. Only forms in which every ligand is whole and bonded to the reacting atom, and no other metal atom has moved by over 1.6 Å, were counted. Those counts include a deeper search, from new starts and with more moves of anions, for the starting surface, the surface with 1 THF on its Al atom and the surface without its Al atom and 3 F. The prepared surface stays the start unless DFT puts another form over 0.1 eV lower. A further search began from a form of the state before that DFT had relaxed. The vacancy was also searched without the limit on moves, which found nothing over 0.1 eV below the given form. More starts were then made from these states' forms and their relatives' (with other ligands, or more or fewer, on this slab or a like one), and most were first relaxed and ranked with a second learned potential. Such a start led DFT to the given form of [the starting surface] and [the surface without its Al atom and 3 F]. This record's counts and times leave out that ranking, and the starts that weren't kept. Molecules' shapes and spins were searched with the learned potential OrbMol-v2. DFT relaxed the lowest one or few of each, and its own lowest is given. A lower form may exist."}, "known_errors": ["This sort of step hasn't been checked against measurements on surfaces.", "A search with twice the effort and another seed led DFT to a form of one of the changed surfaces over 0.1 eV lower in 11 of 46 repeated cases (by up to 1.33 eV). Those repeats were made without any deeper search. On halides, slabs with 1.5 to 2.1 times the atoms changed 12 cases' energies by 0.076 eV on average (2.1% of their mean size), and by at most 0.22. VASP, on the same structures and where it found the same total moments, changed 26 cases' energies by 0.035 eV on average (1.3% of their mean size), and by at most 0.18. A finer k-mesh changed 24 cases' energies by 0.007 eV on average (0.2% of their mean size), and by at most 0.08.", "With two or more ligands on the atom, one search alone can miss a far lower form. ", "Molecules and crystals passed our check of the changes between like cases, against measured or tabulated enthalpies, which include the vibrations that these energies lack. r²SCAN+rVV10's mean errors, with their shares of the enthalpies' mean size, were 0.17 eV (5%) for 19 sublimations of halides, 0.10 eV (9%) for 13 gaseous dimers and adducts, 0.31 eV (33%) for 9 gas reactions that each exchange two to four F for Cl (half of it from InF₃ alone) and 0.33 eV (35%) for 4 reactions that form gaseous acetylacetonates. In the first two groups its values mostly lie above the enthalpies. On r²SCAN+rVV10's structures the four shares were 4, 8, 50 and 52% in HSE06-D3(BJ); 11, 10, 39 and 46% in rev-vdW-DF2; 43, 42, 41 and 53% in RPBE; 4, 5, 35 and 24% in ωB97M-V.", "Energies are electronic ones, extrapolated to no smearing, with no zero-point, thermal or entropy terms and no spin–orbit coupling. They hold for this slab and coverage, and the slab's size wasn't varied for this case.", "These are differences between minima. No barrier was calculated, nor any decomposition of the ligands, and each gas is the one written molecule, though some would condense or form larger ones."], "values": [{"quantity": "energy to take up the last ligand", "definition": "[the starting surface] + THF → [the surface with 1 THF on its Al atom]", "eV": {"r²SCAN+rVV10": -2.12, "HSE06-D3(BJ)": -2.06, "rev-vdW-DF2": -1.92, "RPBE": -1.13, "ωB97M-V": -2.12}, "agreement": "The 4 methods with dispersion agree on the sign, and span 0.20 eV, or 9% of r²SCAN+rVV10's value. RPBE, without dispersion, has the same sign as r²SCAN+rVV10."}, {"quantity": "energy for the atom to leave with its ligands", "definition": "[the surface with 1 THF on its Al atom] → [the surface without its Al atom and 3 F] + AlF₃(THF)", "eV": {"r²SCAN+rVV10": 4.77, "HSE06-D3(BJ)": 4.66, "rev-vdW-DF2": 4.21, "RPBE": 2.75, "ωB97M-V": 4.68}, "agreement": "The 4 methods with dispersion agree on the sign, and span 0.56 eV, or 12% of r²SCAN+rVV10's value. RPBE, without dispersion, has the same sign as r²SCAN+rVV10."}, {"quantity": "energy for the atom to leave as its plain halide", "definition": "[the starting surface] → [the surface without its Al atom and 3 F] + AlF₃", "eV": {"r²SCAN+rVV10": 4.46, "HSE06-D3(BJ)": 4.29, "rev-vdW-DF2": 3.89, "RPBE": 2.86, "ωB97M-V": 4.3}, "agreement": "The 4 methods with dispersion agree on the sign, and span 0.57 eV, or 13% of r²SCAN+rVV10's value. RPBE, without dispersion, has the same sign as r²SCAN+rVV10."}, {"quantity": "energy of the whole removal from this site", "definition": "[the starting surface] + THF → [the surface without its Al atom and 3 F] + AlF₃(THF)", "eV": {"r²SCAN+rVV10": 2.65, "HSE06-D3(BJ)": 2.6, "rev-vdW-DF2": 2.29, "RPBE": 1.62, "ωB97M-V": 2.56}, "agreement": "The 4 methods with dispersion agree on the sign, and span 0.36 eV, or 14% of r²SCAN+rVV10's value. RPBE, without dispersion, has the same sign as r²SCAN+rVV10."}], "notes": ["With 1 THF, 1 of the surface's own F has gone to a new site, and that state's energy includes this, on which the methods can differ much."], "states": {"about": "All of these are r²SCAN+rVV10's, unless a key names another method. An atom's number is its place in the cell, and a bonded neighbour is any atom within about 1.3 times the sum of the covalent radii. A slab's gap and edges are those of the whole thin slab at its k-points, surface states and underside included, so they aren't the material's own. Where a molecule has no bound empty level, its LUMO is a state of its box. The dipole is the whole cell's, and is positive where its positive end is on top. Numbers differ from state to state. Positions are those of the reacting atom, its ligands and their bonded neighbours, or of the atoms around a vacancy, with the vacuum along +z.", "each": [{"state": "the starting surface", "formula": "Al₅₆O₇₀F₂₈", "other_starts_relaxed_by_dft_lie_higher_by_eV": [0.2, 0.27, 0.4, 0.97], "bonded_neighbours_Å": {"Al144": "F136 1.73, F149 1.85, F150 1.91, O127 1.89, O125 1.92, O121 1.93"}, "bonds_that_tie_it_to_the_surface_Å": {"Al144": [1.73, 1.85, 1.89, 1.91, 1.92, 1.93]}, "bader_charges_e": {"Al144": 2.62}, "gap_eV": {"r²SCAN+rVV10": 5.84, "HSE06-D3(BJ)": 6.89}, "band_edges_from_the_vacuum_eV": {"r²SCAN+rVV10": {"highest_filled": -8.89, "lowest_empty": -3.05}, "HSE06-D3(BJ)": {"highest_filled": -9.8, "lowest_empty": -2.9}}, "dipole_e_Å": 0.89, "positions_Å": "O121 10.51 3.51 14.92; O125 9.64 1.13 14.73; O127 12.09 1.51 14.76; F136 9.49 2.67 16.96; Al144 10.77 1.96 16.04; F149 10.54 0.27 16.77; F150 12.40 2.51 16.88"}, {"state": "the surface with 1 THF on its Al atom", "formula": "Al₅₆C₄H₈O₇₁F₂₈", "other_starts_relaxed_by_dft_lie_higher_by_eV": [0.02, 0.32, 1.25, 1.26, 1.41, 1.43], "bonded_neighbours_Å": {"Al144": "F153 1.78, F152 1.92, O155 1.85, O127 1.86, O121 1.93, O125 1.94"}, "bonds_that_tie_it_to_the_surface_Å": {"Al144": [1.78, 1.86, 1.92, 1.93, 1.94]}, "ligands'_bonds_to_metal_atoms_Å": ["THF: O155–Al144 1.85"], "rise_from_its_starting_place_Å": 0.05, "bader_charges_e": {"Al144": 2.61, "O155": -1.22, "sum over the ligands": 0.05}, "gap_eV": {"r²SCAN+rVV10": 6.37, "HSE06-D3(BJ)": 7.43}, "band_edges_from_the_vacuum_eV": {"r²SCAN+rVV10": {"highest_filled": -7.93, "lowest_empty": -1.56}, "HSE06-D3(BJ)": {"highest_filled": -8.83, "lowest_empty": -1.4}}, "dipole_e_Å": 1.7, "positions_Å": "O121 10.53 3.46 14.91; O125 9.67 1.12 14.69; O127 12.20 1.40 15.09; Al144 10.73 1.95 16.08; F152 10.38 0.21 16.81; F153 9.21 2.52 16.80; O155 11.67 2.64 17.53; C156 11.58 2.00 18.86; C157 12.37 2.93 19.75; C158 12.05 4.30 19.16; C159 12.11 4.05 17.67; H160 12.00 1.00 18.76; H161 10.52 1.96 19.13; H162 12.07 2.84 20.79; H163 13.43 2.71 19.66; H164 11.05 4.63 19.44; H165 12.76 5.08 19.45; H166 11.43 4.67 17.10; H167 13.12 4.10 17.27"}, {"state": "THF", "formula": "C₄H₈O", "bader_charges_e": {"O1": -1.09}}, {"state": "the surface without its Al atom and 3 F", "formula": "Al₅₅O₇₀F₂₅", "other_starts_relaxed_by_dft_lie_higher_by_eV": [0.55, 0.56, 0.66, 0.76, 0.76, 0.93], "bonded_neighbours_Å": {"O125": "Al143 1.69, Al119 1.81, Al106 1.92", "O127": "Al144 1.74, Al113 1.78, Al106 1.87", "O121": "Al141 1.74, Al117 1.78, Al106 1.86", "Al141": "F147 1.64, F134 1.88, O133 1.74, O121 1.74", "Al143": "O125 1.69, O120 1.70, O129 1.71", "F148": "Al144 1.64", "Al119": "O133 1.77, O125 1.81, O88 1.90, O101 1.94, O98 2.00, F136 1.81", "F136": "Al119 1.81, Al110 1.83"}, "gap_eV": {"r²SCAN+rVV10": 5.66, "HSE06-D3(BJ)": 6.65}, "dipole_e_Å": 0.97, "positions_Å": "Al119 8.04 1.61 13.92; O121 10.47 3.60 14.77; O125 9.54 1.13 14.81; O127 12.18 1.55 14.78; F136 6.96 0.37 14.67; Al141 8.96 3.99 15.53; Al143 9.84 -0.53 15.00; F148 13.44 2.67 17.14"}, {"state": "AlF₃(THF)", "formula": "AlC₄H₈OF₃", "bonded_neighbours_Å": {"Al1": "F3 1.65, F4 1.65, F2 1.66, O5 1.87"}, "bader_charges_e": {"Al1": 2.61, "F2": -0.88, "F3": -0.88, "F4": -0.88, "O5": -1.19}, "homo_lumo_gap_eV": {"r²SCAN+rVV10": 7.76, "HSE06-D3(BJ)": 8.3}, "positions_Å": "Al1 7.02 8.85 8.48; F2 6.71 7.23 8.68; F3 6.36 9.52 7.12; F4 7.06 9.73 9.88; O5 8.84 8.81 8.04; C6 9.24 8.17 6.78; C7 10.34 7.21 7.18; C8 11.00 7.93 8.36; C9 9.80 8.48 9.10; H10 8.36 7.70 6.35; H11 9.59 8.97 6.12; H12 11.02 7.01 6.36; H13 9.90 6.26 7.51; H14 11.64 8.74 8.00; H15 11.59 7.27 8.98; H16 9.34 7.74 9.75; H17 9.98 9.40 9.66"}, {"state": "AlF₃", "formula": "AlF₃", "bonded_neighbours_Å": {"Al1": "F4 1.63, F3 1.63, F2 1.63"}, "bader_charges_e": {"Al1": 2.6, "F4": -0.87}}]}, "run_times": ["r²SCAN+rVV10 relaxation in our DFT code, with the learned potential PET-MAD choosing the steps, 28 runs (150 to 167 atoms): 51 to 533 s each on 16 vCPUs (AMD EPYC, AMD EPYC 9755, Intel Xeon, Intel Xeon 6975P-C).", "r²SCAN+rVV10 single point in our DFT code, with a search for lower electronic states, 27 runs (150 to 167 atoms): 54 to 239 s each on 16 vCPUs (AMD EPYC, AMD EPYC 9755, Intel Xeon, Intel Xeon 6975P-C).", "search for low forms with the learned potential PET-MAD and D3(BJ), 9 runs (150 to 167 atoms): 1,231 to 7,473 s each on 16 vCPUs (AMD EPYC, Intel Xeon).", "search for low forms with the learned potential PET-MAD and D3(BJ), 2 runs (154 atoms): 2,964 to 3,187 s each on 32 vCPUs (AMD EPYC, Intel Xeon).", "rev-vdW-DF2 single point in our DFT code, with a search for lower electronic states, 4 runs (150 to 167 atoms): 95 to 110 s each on 16 vCPUs (AMD EPYC 9755).", "RPBE single point in our DFT code, with a search for lower electronic states, 4 runs (150 to 167 atoms): 62 to 89 s each on 16 vCPUs (AMD EPYC 9755, Intel Xeon).", "HSE06-D3(BJ) single point in our DFT code, with a search for lower electronic states, 4 runs (150 to 167 atoms): 13 to 21 s each on one H100.", "ωB97M-V single point in our DFT code, with a search for lower electronic states, 4 runs (150 to 167 atoms): 32 to 36 s each on one H100.", "search for a molecule's low forms with the learned potential OrbMol-v2, 3 runs (4 to 17 atoms): 20 to 36 s each on 8 vCPUs (AMD EPYC, Intel Xeon).", "r²SCAN+rVV10 relaxation of a molecule in our DFT code, with the learned potential OrbMol-v2 choosing the steps, 3 runs (4 to 17 atoms): 13 to 40 s each on 16 vCPUs (AMD EPYC, Intel Xeon).", "r²SCAN+rVV10 single point of a molecule in our DFT code, with a search for lower electronic states, 3 runs (4 to 17 atoms): 29 to 104 s each on 8 vCPUs (AMD EPYC, Intel Xeon).", "rev-vdW-DF2 single point of a molecule in our DFT code, with a search for lower electronic states, 3 runs (4 to 17 atoms): 18 to 68 s each on 8 vCPUs (AMD EPYC, Intel Xeon).", "RPBE single point of a molecule in our DFT code, with a search for lower electronic states, 3 runs (4 to 17 atoms): 10 to 37 s each on 8 vCPUs (AMD EPYC, Intel Xeon).", "HSE06-D3(BJ) single point of a molecule in our DFT code, with a search for lower electronic states, 2 runs (4 to 13 atoms): 20 to 38 s each on 8 vCPUs (AMD EPYC).", "a run of our DFT code that needed more memory (13 atoms): 41 s on 8 vCPUs (AMD EPYC).", "ωB97M-V single point of a molecule in our DFT code, with a search for lower electronic states (13 atoms): 18 s on one H200.", "HSE06-D3(BJ) single point of a molecule in our DFT code, with a search for lower electronic states (17 atoms): 40 s on 16 vCPUs (AMD EPYC).", "ωB97M-V single point of a molecule in our DFT code, with a search for lower electronic states (17 atoms): 129 s on 16 vCPUs (AMD EPYC).", "ωB97M-V single point of a molecule in our DFT code, with a search for lower electronic states (4 atoms): 63 s on 8 vCPUs (AMD EPYC)."]}